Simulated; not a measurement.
{"material": "amorphous SiO₂/largely crystalline HfO₂ with an oxide layer of 50% Ba and 50% Ca", "family": "dipole layers between amorphous silica and largely crystalline hafnia", "design": {"dopant": "Ca", "codopant": "Ba", "share": 50}, "added_cations_1e14_per_cm2": {"Ba": 3.63, "Ca": 3.63}, "method": "Learned potentials made this structure. NEP89 quenched the two films, and PET-MAD relaxed them, and then, with every mass set to 25 u, melted the middle of the stack at 5000 K, held it at 3200 K for 4.5 ps, cooled it to 1400 K in 9 ps and then to 100 K, and relaxed it. r²SCAN at 500 eV (PAW, Γ point, dipole correction) then relaxed it for up to 12 steps, towards 0.12 eV/Å. Atoms tagged 0 stayed where the potentials put them, and those tagged 2 moved as one body. The undoped stacks' and crystalline oxides' values were calculated beforehand in the DFT code, with the same PAW files. A threshold shift is the vacuum step of a blank, which is the same stack with a layer of HfO₂, less this stack's.", "check_against_measurements": "This method missed its check: for six elements, differences between mean shifts were 0.32 V off, where 0.25 was allowed and predicting no change gives 0.44. That supports a large change's direction, and not its size. The other quantities are unchecked. No measured shift was compared for Ba. No measured shift was compared for Ca.", "limits": "There is no silicon channel, gate metal or fixed charge, and the layer was put at the interface by hand. The potentials have no explicit long-range electrostatics. PET-MAD's energies favour large dipoles more than r²SCAN's do, so it probably exaggerates differences between layers. The slab's free faces can set its gap. The melt's height is fixed by an assumed volume for each oxide, which the added thickness mostly repeats.", "note": "This is one small glass. Its step scatters from glass to glass by 0.6 to 1.2 V, depending on the layer, so only the mean of many is a prediction. A state's shares are as the DFT code divides it among the atoms, and another division would give other shares.", "zero_of_the_shifts": "The blank only adds HfO₂ to HfO₂, which should shift nothing, yet its vacuum step lies 0.26 ± 0.05 V from that of the stack with no layer, for an unknown cause. So the zero of these shifts is unsure by about that much, and those from the blank were mostly more negative than the measured ones.", "threshold_shift_of_all_cells_V": {"mean": -1.093, "standard_error": 0.077, "cells": 128, "mean_from_the_stack_with_no_layer": -0.828}, "r2SCAN": {"vacuum_step_hafnia_less_silica_eV": -0.447, "slab_gap_eV": 4.005, "highest_filled_state_shares": {"O": 0.92, "Si": 0.0, "Hf": 0.05, "Ca": 0.0, "Ba": 0.03}, "lowest_empty_state_shares": {"O": 0.61, "Si": 0.36, "Hf": 0.0, "Ca": 0.02, "Ba": 0.01}, "threshold_shift_V": -0.819, "largest_force_left_eV_per_angstrom": 0.084, "dopants": {"Ba": {"effective_coordination_number": 5.53, "oxygen_bond_angstrom": 2.695, "share_of_its_oxygens_on_Si": 0.65, "share_of_its_oxygens_on_Hf": 0.4}, "Ca": {"effective_coordination_number": 4.43, "oxygen_bond_angstrom": 2.325, "share_of_its_oxygens_on_Si": 0.67, "share_of_its_oxygens_on_Hf": 0.33}}, "Si_O_Si_bridges": 42, "oxygens_on_one_Si": 12, "O_O_bonds": 0}, "structure_from_the_learned_potentials": {"cell_angstrom": [10.5, 10.5, 29.0], "elements": "O O Si O O O O O O Si Si O Si Si Si O O O Si O O O Si O O O Si Si O O Si O O O Si O Si O O Si O O O O O Si O Si O Si Si O O Si Si Si O O O O O Si O O O O Si Si O O O O Hf O O Hf Hf O O Hf O O O Hf O O O O O O O O O Hf O O O Hf Hf O O Hf O Hf O O Hf O Hf O Hf O O O Hf O Hf Hf O O O O O Hf Hf O Hf Hf Hf Hf O O O O O O Hf O O O O Hf O O Ca O Ba O Ba Ba Ca O Ca Ca O O O Ba O O", "tags": "0111101110000010111110111110000101101110001000100110001101101110110101012112212111112221121122221122211112222121211112222211211211111122112222221111111111111111", "positions_angstrom": [[4.499, 5.243, 7.965], [1.576, 2.691, 9.933], [0.698, 3.678, 15.243], [4.007, 7.884, 11.342], [0.291, 7.874, 13.78], [5.368, 9.921, 7.795], [6.231, 6.926, 12.495], [8.915, 8.999, 9.399], [6.828, 4.074, 9.248], [0.792, 3.009, 8.616], [7.914, 2.068, 6.341], [8.447, 5.785, 8.475], [2.76, 0.124, 5.601], [0.438, 2.083, 5.831], [8.428, 4.419, 9.476], [2.792, 8.955, 5.188], [10.462, 5.666, 12.44], [8.626, 5.214, 10.86], [6.444, 5.684, 13.555], [6.618, 8.703, 10.755], [9.168, 8.495, 11.876], [0.823, 3.657, 5.446], [2.611, 8.351, 10.553], [5.944, 1.028, 9.788], [7.904, 0.272, 11.378], [6.546, 2.52, 11.786], [9.14, 4.67, 12.338], [3.788, 9.513, 7.989], [1.086, 4.467, 7.897], [6.609, 2.054, 5.336], [2.963, 7.455, 6.018], [5.684, 6.426, 9.935], [4.731, 3.863, 5.711], [1.887, 3.546, 16.365], [5.44, 4.958, 9.337], [4.02, 1.155, 5.183], [0.828, 6.304, 13.729], [6.152, 6.244, 14.983], [3.96, 2.481, 12.414], [8.201, 5.135, 7.018], [9.337, 1.757, 5.588], [6.716, 5.608, 6.449], [9.476, 3.137, 12.314], [8.079, 3.522, 7.045], [2.84, 0.066, 7.22], [6.01, 0.874, 8.211], [4.684, 4.087, 10.511], [5.057, 2.26, 5.869], [9.622, 5.495, 6.247], [5.197, 3.396, 11.941], [6.432, 0.948, 11.327], [3.342, 8.028, 7.496], [1.396, 0.926, 5.141], [5.08, 5.308, 6.436], [0.106, 9.003, 12.593], [5.588, 7.52, 11.141], [7.493, 1.018, 7.532], [1.311, 8.912, 11.465], [2.369, 6.226, 13.392], [1.676, 6.366, 6.035], [1.883, 7.081, 9.884], [4.038, 0.931, 13.106], [9.642, 3.394, 9.173], [4.261, 6.503, 5.638], [3.226, 9.493, 9.537], [5.399, 4.544, 13.03], [0.707, 5.04, 6.385], [8.17, 9.262, 10.754], [0.707, 1.94, 7.413], [1.096, 2.784, 13.963], [5.08, 1.998, 7.482], [5.319, 0.265, 12.276], [9.122, 4.766, 22.32], [5.654, 10.202, 20.18], [5.654, 4.976, 20.207], [3.871, 2.179, 23.426], [7.371, 2.18, 23.428], [2.463, 2.185, 19.326], [5.62, 6.128, 23.801], [2.143, 8.883, 18.335], [2.244, 7.471, 19.846], [5.596, 7.5, 19.964], [7.654, 8.076, 18.566], [9.163, 9.447, 18.091], [0.367, 8.902, 22.044], [9.123, 3.324, 23.85], [3.87, 8.902, 22.041], [3.88, 4.784, 18.199], [0.654, 0.018, 18.065], [3.874, 6.18, 21.842], [3.874, 10.229, 18.162], [9.336, 9.503, 16.23], [7.365, 8.9, 22.043], [9.115, 10.014, 22.327], [7.368, 6.182, 21.842], [9.116, 0.88, 23.8], [2.1, 4.971, 20.197], [0.474, 6.395, 19.719], [5.618, 10.018, 22.33], [7.375, 3.651, 22.034], [2.12, 3.321, 23.844], [0.572, 1.168, 19.666], [5.361, 2.241, 19.696], [5.798, 3.756, 18.354], [7.661, 2.895, 18.895], [0.371, 6.182, 21.841], [5.623, 4.768, 22.319], [5.619, 0.883, 23.806], [0.367, 7.425, 23.43], [9.131, 0.231, 19.951], [3.869, 7.426, 23.43], [2.128, 10.267, 20.244], [9.114, 8.57, 23.855], [7.038, 5.316, 17.983], [5.853, 0.71, 16.03], [2.043, 8.471, 16.488], [7.26, 6.35, 19.663], [0.369, 2.178, 23.424], [2.118, 6.126, 23.797], [3.873, 3.65, 22.032], [2.119, 0.879, 23.797], [0.366, 0.931, 21.841], [5.724, 9.181, 16.373], [7.217, 1.202, 19.701], [7.365, 7.426, 23.431], [9.774, 3.129, 15.802], [1.905, 3.888, 18.337], [2.118, 10.013, 22.325], [5.654, 8.928, 18.394], [3.931, 6.297, 19.672], [9.11, 5.508, 20.096], [4.029, 7.635, 18.096], [0.126, 2.885, 18.865], [7.124, 0.144, 18.007], [3.876, 0.931, 21.843], [2.118, 8.569, 23.853], [3.885, 0.895, 19.769], [7.253, 0.668, 14.765], [7.366, 0.932, 21.844], [0.371, 3.651, 22.03], [5.616, 8.572, 23.859], [2.122, 4.765, 22.319], [9.119, 6.128, 23.799], [5.621, 3.326, 23.845], [10.085, 7.227, 9.827], [5.638, 2.539, 16.83], [3.662, 6.507, 15.781], [0.015, 8.118, 18.81], [7.694, 8.512, 14.707], [2.303, 4.927, 11.207], [9.009, 1.8, 14.104], [0.461, 5.34, 14.98], [1.039, 1.669, 12.011], [9.113, 4.153, 17.735], [0.605, 5.402, 18.035], [10.366, 10.469, 13.177], [2.62, 0.31, 12.848], [1.528, 0.179, 15.396], [4.349, 0.93, 14.69], [7.984, 5.136, 13.386]]}, "structure_after_r2SCAN": {"cell_angstrom": [10.5, 10.5, 29.0], "elements": "O O Si O O O O O O Si Si O Si Si Si O O O Si O O O Si O O O Si Si O O Si O O O Si O Si O O Si O O O O O Si O Si O Si Si O O Si Si Si O O O O O Si O O O O Si Si O O O O Hf O O Hf Hf O O Hf O O O Hf O O O O O O O O O Hf O O O Hf Hf O O Hf O Hf O O Hf O Hf O Hf O O O Hf O Hf Hf O O O O O Hf Hf O Hf Hf Hf Hf O O O O O O Hf O O O O Hf O O Ca O Ba O Ba Ba Ca O Ca Ca O O O Ba O O", "tags": "0111101110000010111110111110000101101110001000100110001101101110110101012112212111112221121122221122211112222121211112222211211211111122112222221111111111111111", "positions_angstrom": [[4.499, 5.243, 7.965], [1.62, 2.715, 9.914], [1.172, 3.943, 15.106], [4.171, 7.999, 11.359], [0.366, 8.082, 13.812], [5.368, 9.921, 7.795], [6.435, 7.006, 12.38], [9.1, 8.993, 9.383], [6.855, 4.126, 9.266], [0.792, 3.009, 8.616], [7.914, 2.068, 6.341], [8.447, 5.785, 8.475], [2.76, 0.124, 5.601], [0.438, 2.083, 5.831], [8.463, 4.443, 9.49], [2.792, 8.955, 5.188], [10.577, 5.892, 12.42], [8.755, 5.229, 10.868], [6.644, 5.855, 13.523], [6.751, 8.805, 10.67], [9.272, 8.669, 11.892], [0.823, 3.657, 5.446], [2.728, 8.378, 10.613], [5.941, 1.076, 9.782], [8.055, 0.396, 11.196], [6.739, 2.641, 11.682], [9.315, 4.804, 12.371], [3.788, 9.513, 7.989], [1.086, 4.467, 7.897], [6.609, 2.054, 5.336], [2.963, 7.455, 6.018], [5.756, 6.539, 9.843], [4.731, 3.863, 5.711], [2.389, 3.993, 16.211], [5.481, 5.042, 9.327], [4.02, 1.155, 5.183], [0.942, 6.536, 13.726], [6.348, 6.491, 14.92], [4.202, 2.586, 12.433], [8.201, 5.135, 7.018], [9.337, 1.757, 5.588], [6.716, 5.608, 6.449], [9.716, 3.286, 12.441], [8.079, 3.522, 7.045], [2.84, 0.066, 7.22], [6.01, 0.874, 8.211], [4.777, 4.225, 10.564], [5.057, 2.26, 5.869], [9.622, 5.495, 6.247], [5.407, 3.521, 11.937], [6.582, 1.057, 11.269], [3.342, 8.028, 7.496], [1.396, 0.926, 5.141], [5.08, 5.308, 6.436], [0.217, 9.174, 12.58], [5.73, 7.619, 11.071], [7.493, 1.018, 7.532], [1.434, 9.011, 11.49], [2.484, 6.508, 13.402], [1.676, 6.366, 6.035], [2.016, 7.062, 10.03], [4.258, 1.049, 13.111], [9.652, 3.389, 9.176], [4.261, 6.503, 5.638], [3.259, 9.504, 9.536], [5.646, 4.652, 13.038], [0.707, 5.04, 6.385], [8.306, 9.348, 10.686], [0.707, 1.94, 7.413], [1.648, 3.298, 13.709], [5.08, 1.998, 7.482], [5.551, 0.38, 12.313], [9.753, 5.216, 22.242], [6.256, 10.609, 20.116], [6.279, 5.364, 20.096], [4.502, 2.63, 23.348], [8.002, 2.63, 23.35], [3.086, 2.584, 19.182], [6.251, 6.579, 23.723], [2.759, 9.295, 18.325], [2.835, 7.879, 19.82], [6.218, 7.862, 19.886], [8.275, 8.409, 18.472], [9.734, 9.852, 18.042], [0.998, 9.353, 21.966], [9.754, 3.774, 23.772], [4.501, 9.352, 21.963], [4.479, 5.174, 18.098], [1.224, 0.418, 18.007], [4.506, 6.63, 21.764], [4.529, 10.67, 18.058], [9.819, 9.953, 16.16], [7.996, 9.351, 21.965], [9.746, 10.465, 22.249], [8.0, 6.632, 21.764], [9.747, 1.33, 23.722], [2.723, 5.368, 20.095], [1.081, 6.792, 19.639], [6.249, 10.468, 22.252], [8.006, 4.102, 21.956], [2.751, 3.772, 23.766], [1.194, 1.589, 19.59], [6.006, 2.667, 19.663], [6.395, 4.118, 18.251], [8.267, 3.223, 18.682], [1.002, 6.633, 21.763], [6.254, 5.218, 22.241], [6.25, 1.334, 23.728], [0.998, 7.875, 23.352], [9.751, 0.642, 19.883], [4.5, 7.876, 23.352], [2.767, 10.694, 20.149], [9.746, 9.02, 23.777], [7.679, 5.66, 17.872], [6.066, 0.962, 16.014], [2.527, 8.864, 16.482], [7.885, 6.692, 19.565], [1.0, 2.629, 23.346], [2.749, 6.576, 23.719], [4.504, 4.1, 21.954], [2.75, 1.33, 23.719], [0.998, 1.382, 21.763], [6.241, 9.453, 16.374], [7.832, 1.592, 19.616], [7.996, 7.876, 23.353], [10.398, 3.148, 15.733], [2.521, 4.288, 18.214], [2.749, 10.464, 22.247], [6.273, 9.284, 18.389], [4.521, 6.68, 19.597], [9.733, 5.876, 20.019], [4.57, 8.045, 18.07], [0.75, 3.304, 18.786], [7.726, 0.445, 17.991], [4.508, 1.382, 21.765], [2.75, 9.019, 23.775], [4.52, 1.336, 19.685], [7.425, 0.899, 14.707], [7.997, 1.382, 21.766], [1.002, 4.102, 21.952], [6.247, 9.023, 23.781], [2.754, 5.216, 22.241], [9.75, 6.578, 23.721], [6.252, 3.776, 23.767], [10.241, 7.226, 9.921], [6.045, 2.803, 16.827], [3.919, 6.834, 15.747], [0.602, 8.518, 18.763], [8.041, 8.729, 14.796], [2.42, 4.871, 11.452], [9.242, 1.916, 14.219], [0.589, 5.55, 14.966], [1.24, 1.77, 11.99], [9.752, 4.495, 17.594], [1.248, 5.827, 17.932], [10.521, 10.661, 13.129], [2.84, 0.43, 12.83], [1.744, 0.432, 15.368], [4.54, 1.072, 14.704], [8.184, 5.298, 13.422]]}, "run_times": ["melt and quench of 2 cells with the learned potential PET-MAD, 64 runs (160 atoms): 1,966 to 6,242 s each on 4 vCPUs (AMD EPYC, Intel Xeon).", "r²SCAN relaxation, 128 runs (160 atoms): 118 to 1,112 s each on 16 vCPUs (AMD EPYC, Intel Xeon).", "HSE06 single point, 4 runs (160 atoms): 519 to 1,405 s each on 16 vCPUs (AMD EPYC, Intel Xeon)."]}